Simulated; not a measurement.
{"film": "amorphous In–Al oxide (In:Al = 2:1)", "defect": "one H in an oxygen vacancy", "series": "Single H atoms in oxygen vacancies in amorphous In–Al oxide (In:Al = 2:1), from site to site", "method": "Plane-wave PAW DFT in our DFT code, at the one k-point (¼, ¼, ¼) and at the film's own fixed lattice. r²SCAN found the structures, with the middle of a smooth cutoff at 330 eV in the searches and then at 540 eV. HSE06, DD-PBE0 and HISS are single points at those structures, at 510 eV. DD-PBE0 has 1/ε∞ = 0.284 of exact exchange, by the film's calculated ε∞, and HISS is a double range-separated hybrid. An even number of electrons was relaxed without spin, and then tested for a lower magnetic state in r²SCAN, but in the hybrids only at saddles with a narrow gap. \"HSE06, relaxed\" is no single point, but has each structure converged again in HSE06. At each charge DFT relaxed starting structures about the site, and for a full shell that stayed there a learned potential proposed more. The lowest form at the site was taken, which needn't be the lowest in the cell. Where hops were searched, it then settled, step by step, into any lower minimum that it reaches with its electrons kept, either over less than 0.2 eV or, if that minimum is no hop away, by a way no higher than its lowest hop. Values are for the settled form unless they say otherwise. Only forms with the H on metal were searched, and a hydroxyl beside trapped electrons may lie lower, as one did by 1.1 eV in r²SCAN in a cell of amorphous SnO₂. Further electrons count as the defect's if a metal within 4.2 Å of the H has a good share of them, so their trap may be a new bond beside it. Some starts at −1 moved metals, an O or the H by 1 to 3 Å to make room for one, and how fast such a form arises is unknown. The learned potential followed up only the first round of those starts, and only where that gave a new or lower form. A formation energy has the Fermi level at the conduction edge, counts O from ½O₂ and H from ½H₂ at rest, and has Kumagai and Oba's correction for a charge's images. A level (q/q′) is the Fermi level at which those charges tie. Levels are counted from the same method's conduction edge in the perfect cell, with its atoms at rest, so a negative one is in the gap and a positive one in the band. That edge is at Γ, from a 2×2×2 mesh. Electrons that spread over more than a quarter of the atoms are the band's, and give no value. Atoms' shares and charges, lengths and harmonic wavenumbers are r²SCAN's. A free energy adds the ideal gas and three modes for each atom that comes or goes, and no other change in the film's vibrations or edges. To see whether the glass itself had relaxed, each full shell's form was undone, with any missing O put back in the best of up to 25 holes. A form one hop away wasn't, and may include such a gain. It's the end of one of the lowest few hops, and others may end lower. A metal counts as bonded to O and to H within 2.65 and 2.45 Å for In and 2.35 and 2.2 Å for Al. A bond to O is broken or made if it passes that by 0.15 Å on both sides. Coordinates are in Å from the O, the vacant site, the H or the middle of two H.", "film's_making": "The film is modelled by 6 cubic and periodic cells of 150 atoms, with no surface and no hydrogen of their own. They're fully oxidised (In at +3, Al at +3), so no cation dopes them, and they have no carriers. A learned potential cooled each from a melt, at 30 K/ps from 1,900 to 700 K, at no pressure. Its cations began mixed at random, and cells so small can't show whether they would separate. r²SCAN relaxed the cells to zero pressure, though a cube keeps a shear stress, mostly of 1 to 2 GPa, and aged them: it put a vacancy (neutral, and +2) or a proton at each O, or a hydride beside each metal atom, relaxed, undid that and relaxed again, and kept forms that were over 0.04 eV lower with no O–O or metal–metal bond. A wider search can still find lower ones. A sputtered or ALD film isn't made so, and its structure may differ.", "known_errors": "A random sample of defects was repeated, across some tens of amorphous oxides of In or Sn with various other cations. At the same structures, 34 r²SCAN levels differed in VASP by 0.03 eV, and 70 formation energies by 0.05 (root mean squares; 2 and 4% of the gap). From each method's conduction edge, 136 levels lay on average 0.53 eV higher in r²SCAN than in the RPA with G₀W₀'s edge, and 0.38 higher in HSE06 (20 and 14% of G₀W₀'s gap). DD-PBE0's and HISS's differed from the RPA's by 2 and 4% of it (root mean squares), though their gaps are 19 and 23% wider. None of those was a one-electron level, or that of a hydroxyl's own search. The following tests are of the same methods in amorphous In–Ga–Zn oxides, and not in this film. At 34 sites r²SCAN's search was repeated with twice the effort and another seed. Of their 60 forms, 49 kept their energy within 0.05 eV. Seven came out lower, by up to 0.4 eV (about 30% of r²SCAN's gap), and four higher, by up to 0.75. Forms in five compositions were relaxed again in cells eight times as large, in r²SCAN at the lower cutoff and with no new search. Some bare vacancies then gave their electrons to the band, and fell by 0.4 to 1.5 eV (30% of r²SCAN's gap or more), so the small cell can hold forms that a film wouldn't. They were all three neutral ones whose filled level lay within 0.3 eV of the conduction edge, three of 13 from there to 0.7, and seven of nine at +1 within 0.6, but none of 13 deeper forms. With electrons kept at the defect, 39 levels moved by 0.05 eV (root mean square; 4% of that gap), and 81 formation energies by 0.06, but 20 others, in which more than five atoms move over 0.5 Å, by 0.18 (15%). Those tests were made before starts that rearrange the film were added at −1. With about twice the starts, that form's energy then stayed within 0.05 eV at 11 of 16 sites, fell at two, by up to 0.7 eV (about half of r²SCAN's gap), and rose at three, by up to 0.5. In cells eight times as large, 20 forms with two electrons trapped beside one H were relaxed again too. Five of the nine whose filled level lay over r²SCAN's conduction edge or within 0.3 eV of it gave them to the band, but none of 11 deeper ones. With their electrons kept, their levels moved by 0.05 eV (root mean square; 3% of r²SCAN's gap).", "lab_check": "Nothing that this method gives for defects in this film has been checked against measurements. Against six measured amorphous oxides with Sn or Mg, HSE06's gaps were on average 31% too narrow, and HISS's and DD-PBE0's 12 and 15% off (root mean squares). What follows is of the same method in oxides of In, Ga and Zn alone. We found no measured thermodynamic level or formation energy of this defect in an amorphous film, so those and their trends with composition are unchecked. In crystalline ZnO, r²SCAN makes H on an O site a shallow donor, as is observed. Five of hydrogen's harmonic wavenumbers in crystalline ZnO and In₂O₃ were 5.3% from measured ones in r²SCAN (root mean square, with the stretches' anharmonicity taken out), which just misses our bar of 5%. This defect's two were 8% low and 5% high. HSE06's gap of amorphous InGaZnO₄ is 21% under measured ones, and DD-PBE0's and HISS's are 8 to 9% over.", "cell": {"atoms": "In40 Al20 O90", "side_Å": 12.43, "film's_density_g/cm³": 5.73}, "site": "cell 5, site 149 (In2Al), an O that was chosen at random, apart from its cell's others", "that_O_in_the_perfect_film": {"its_metals_(and_how_many_O_each_has)": "Al at 1.74 Å (4 O), In at 2.00 Å (5 O), In at 2.22 Å (6 O)", "Bader_charge_e": -1.45, "electron's_potential_energy_over_the_mean_at_O_eV": 0.27, "atoms_within_3.5_Å_xyz": "O 0.00 0.00 0.00; Al -1.38 -0.92 -0.52; In 0.38 0.92 1.73; In 1.88 -0.55 -1.04; O -0.53 -2.00 -1.58; O 0.93 0.34 -2.65; O 2.39 1.52 -0.47; O 1.78 -2.34 0.42; O -2.58 1.23 0.89; O -2.18 -1.97 0.67; O 0.28 -1.31 2.71; O -2.85 -0.28 -1.33; In 1.09 2.27 -2.04; O 0.54 3.00 1.26; O -0.73 3.01 -1.42"}, "cell's_gap_eV": {"r²SCAN": 1.72, "HSE06": 2.73, "DD-PBE0": 3.75, "HISS": 3.64, "HSE06, relaxed": 2.78}, "calculated_static_permittivity_in_the_correction": 13.7, "charges": [{"charge": "+1", "starting_structures": "28", "hydrogen_is": "H on metal", "hydrogen": [{"nearest_O_Å": 2.305, "its_metals": "Al at 1.77 Å (4 O), In at 1.77 Å (5 O)", "Bader_charge_e": -0.56}], "from_the_chosen_site_Å": 0.35, "film's_change": {"furthest_move": "O by 0.86 Å", "move_over_0.5_Å": "3 O and 1 Al", "bonds_broken": "5 In–O and 1 Al–O", "bonds_made": "5 In–O and 2 Al–O"}, "atoms_within_3.5_Å_xyz": "H 0.00 0.00 0.00; Al -1.46 -0.78 -0.64; In 0.90 0.79 1.31; O -0.09 -1.71 -1.54; O -2.30 0.77 0.21; In 1.98 -0.73 -1.53; O 2.30 1.22 -0.50; O 0.62 -1.45 2.39; O -1.95 -2.06 0.49; O -0.63 2.54 -1.83; O -0.26 0.83 3.08; O 2.11 -2.41 0.16; O 1.20 0.48 -2.97; O 0.83 2.93 1.11; O -2.61 -1.11 -1.95; In 1.40 2.36 -2.12", "H's_wavenumbers_cm⁻¹": [1860, 848, 559], "formation_energy_eV": {"r²SCAN": 3.37, "HSE06": 3.44, "DD-PBE0": 3.94, "HISS": 4.19, "HSE06, relaxed": 3.47}, "of_which_the_images'_correction_in_r²SCAN_eV": 0.1, "a_lower_form_one_hop_away": {"hop": "from H on metal to a hydroxyl", "barrier_in_r²SCAN_eV": 0.98, "formation_energy_eV": {"r²SCAN": 2.66, "HSE06": 2.57, "DD-PBE0": 3.05, "HISS": 3.3, "HSE06, relaxed": 2.59}}, "to_add_for_a_free_energy_eV": {"for its H, against 0.05 bar of H₂": {"100 °C": 0.32}, "note": "Those two gases can't be in equilibrium together. In H₂, water sets a far lower potential for O, which wasn't calculated."}}, {"charge": "0", "starting_structures": "8, of which 5 gave electrons to the conduction band and 1 trapped their charge elsewhere in the film", "hydrogen_is": "H on metal", "hydrogen": [{"nearest_O_Å": 2.543, "its_metals": "In at 1.76 Å (5 O), In at 1.98 Å (4 O)", "Bader_charge_e": -0.37}], "trapped_electrons": {"of_the_highest_filled_level": "In with 4 O has 23% (and gains 0.54 e), Al with 4 O has 14% (and gains 0.16 e)", "closest_of_those_metals": "In–Al at 3.16 Å, against 3.40 in the perfect film"}, "from_the_chosen_site_Å": 1.73, "film's_change": {"furthest_move": "O by 0.91 Å", "move_over_0.5_Å": "3 O", "bonds_broken": "5 In–O", "bonds_made": "4 In–O and 1 Al–O"}, "trapped_electrons'_Kohn–Sham_level_eV": {"r²SCAN": -0.02, "HSE06": -0.5, "DD-PBE0": -1.41, "HISS": -1.01, "HSE06, relaxed": -0.61}, "formation_energy_eV": {"r²SCAN": 5.09, "HSE06": 4.95, "DD-PBE0": 5.0, "HISS": 5.33, "HSE06, relaxed": 4.94}}, {"charge": "−1", "starting_structures": "60, of which 36 gave electrons to the conduction band and 2 trapped their charge elsewhere in the film", "hydrogen_is": "H on metal", "hydrogen": [{"nearest_O_Å": 2.539, "its_metals": "Al at 1.63 Å (3 O), In at 1.99 Å (6 O)", "Bader_charge_e": -0.71}], "trapped_electrons": {"of_the_highest_filled_level": "In with 4 O has 23% (and gains 0.69 e), In with 4 O has 17% (and gains 0.50 e)", "closest_of_those_metals": "In–In at 2.94 Å, against 3.48 in the perfect film"}, "from_the_chosen_site_Å": 2.34, "film's_change": {"furthest_move": "O by 1.59 Å", "move_over_0.5_Å": "4 O, 1 Al and 1 In", "bonds_broken": "5 In–O", "bonds_made": "6 In–O"}, "atoms_within_3.5_Å_xyz": "H 0.00 0.00 0.00; Al -0.29 -0.48 -1.52; In 0.08 -1.21 1.58; O 2.02 -0.23 1.52; O -1.19 -1.96 -1.35; O -0.89 2.48 -0.34; O -1.16 0.44 2.46; O 1.16 -0.88 -2.39; O -1.24 0.70 -2.42; O -2.87 0.14 -0.30; Al -2.20 1.56 -1.12; In 2.23 1.90 0.23; O -2.08 -1.81 1.27; O 0.94 -2.90 0.04; Al -2.63 -1.59 -0.43; O 1.20 2.14 2.11; In -0.99 2.53 1.82", "H's_wavenumbers_cm⁻¹": [1794, 974, 730], "trapped_electrons'_Kohn–Sham_level_eV": {"r²SCAN": -0.98, "HSE06": -1.58, "DD-PBE0": -2.5, "HISS": -2.15, "HSE06, relaxed": -1.67}, "formation_energy_eV": {"r²SCAN": 4.68, "HSE06": 4.37, "DD-PBE0": 4.0, "HISS": 4.46, "HSE06, relaxed": 4.32}, "of_which_the_images'_correction_in_r²SCAN_eV": 0.05, "to_add_for_a_free_energy_eV": {"note": "Those two gases can't be in equilibrium together. In H₂, water sets a far lower potential for O, which wasn't calculated."}}], "level_(+1/−1)_from_the_conduction_edge_eV": {"r²SCAN": 0.65, "HSE06": 0.46, "DD-PBE0": 0.03, "HISS": 0.13, "HSE06, relaxed": 0.42}, "that_level_with_the_lower_forms_one_hop_away_eV": {"r²SCAN": 1.01, "HSE06": 0.9, "DD-PBE0": 0.47, "HISS": 0.58, "HSE06, relaxed": 0.86}, "stable_charge_at_the_conduction_edge,_before_any_hop": {"r²SCAN": "+1", "HSE06": "+1", "DD-PBE0": "+1", "HISS": "+1", "HSE06, relaxed": "+1"}, "those_methods_agree_on_it": true, "notes": ["At charge +1, the film doesn't go back once the defect is undone, but in r²SCAN stays 0.21 eV over where it began.", "At charge 0, in r²SCAN and HSE06, the highest filled level lies over the conduction edge or within 0.6 eV of it, so in a larger cell the band may take its electrons.", "At charge −1, the film doesn't go back once the defect is undone, but in r²SCAN stays 0.11 eV over where it began."], "note_on_the_runs": "A run of rough relaxations has up to four, with the time of all and the steps of the longest.", "run_times": ["rough r²SCAN relaxations of a search, in our DFT code, 47 runs (150 atoms): 63 to 1,887 s each on 4 vCPUs (AMD EPYC, Intel Xeon).", "relaxations with a learned potential, and not DFT, 2 runs (150 atoms): 8 s each on one shared H100.", "r²SCAN relaxation and single point, in our DFT code, 6 runs (150 atoms): 132 to 399 s each on 8 vCPUs (AMD EPYC, Intel Xeon).", "single points in HSE06, DD-PBE0, HISS, with the search for lower states, in our DFT code, 4 runs (150 atoms): 488 to 4,860 s each on 16 vCPUs (AMD EPYC, Intel Xeon).", "HSE06 relaxation and single point, in our DFT code, 4 runs (150 atoms): 288 to 1,486 s each on 16 vCPUs (AMD EPYC).", "r²SCAN force constants by finite differences, in our DFT code, 3 runs (150 atoms): 124 to 138 s each on 8 vCPUs (AMD EPYC).", "the molecule O₂ in each method, in our DFT code (2 atoms): 44 s on one H200.", "the molecule H₂ in each method, in our DFT code (2 atoms): 43 s on one H200.", "single points in r²SCAN, HSE06, DD-PBE0, HISS, with the search for lower states, in our DFT code (150 atoms): 1,736 s on 32 vCPUs (AMD EPYC).", "single points in HSE06, with the search for lower states, in our DFT code (150 atoms): 30 s on one H100."]}